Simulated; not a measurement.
{"formula": "BaIn2O4", "space_group": "P2_1/c", "property": "relaxed structure and ground state", "method": {"name": "SCAN", "program": "VASP 6.6.1", "in_general": "The crystal is relaxed with density functional theory in VASP, a plane-wave PAW code, using SCAN, a meta-GGA functional, with spin. DFT starts from a learned potential's guess (PET-MAD or PET-OMat) where that lies near the starting structure, and from the starting structure too where the guess goes far. A few collinear magnetic orders are tried wherever a moment survives, and the relaxation keeps the starting symmetry unless such an order lowers it. All this is at 0 K, for perfectly ordered crystals, without zero-point energy, spin–orbit coupling, a Hubbard U or long-range dispersion forces. VASP gives the energies, forces and stresses, and our own optimiser moves the atoms and the cell, with the stress corrected for the finite cutoff."}, "values": {"volume_Å3_per_atom": 14.73, "density_g_per_cm3": 6.94, "formation_energy_eV_per_atom": -2.149, "band_gap_eV": 1.79, "least_direct_gap_eV": 1.79, "magnetic_order": "none"}, "structure": {"cell": {"a": 10.404, "b": 5.839, "c": 14.456, "beta": 110.06}, "sites": [["Ba", "4e", 0.08, 0.2435, 0.4382], ["Ba", "4e", 0.2467, 0.743, 0.3092], ["In", "4e", 0.0821, 0.2426, 0.1865], ["In", "4e", 0.2726, 0.7502, 0.5701], ["In", "4e", 0.3784, 0.2467, 0.6926], ["In", "4e", 0.4448, 0.2463, 0.4461], ["O", "4e", 0.0092, 0.0163, 0.2677], ["O", "4e", 0.0915, 0.6934, 0.446], ["O", "4e", 0.1875, 0.0422, 0.6146], ["O", "4e", 0.2154, 0.5077, 0.6543], ["O", "4e", 0.2834, 0.2029, 0.8168], ["O", "4e", 0.3668, 0.575, 0.9803], ["O", "4e", 0.4191, 0.0515, 0.0651], ["O", "4e", 0.4613, 0.5945, 0.1917]], "relaxed_in": "SCAN", "starting_structure": "a calculated one from the Materials Project", "before_relaxation": {"space_group": "P2_1/c", "cell": {"a": 10.577, "b": 5.93, "c": 14.674, "beta": 109.97}, "sites": [["Ba", "4e", 0.0797, 0.2437, 0.4388], ["Ba", "4e", 0.2447, 0.7424, 0.3093], ["In", "4e", 0.0822, 0.2426, 0.1863], ["In", "4e", 0.2733, 0.7492, 0.5704], ["In", "4e", 0.3788, 0.2457, 0.6939], ["In", "4e", 0.4443, 0.2461, 0.4468], ["O", "4e", 0.0093, 0.0172, 0.2682], ["O", "4e", 0.0907, 0.6934, 0.4469], ["O", "4e", 0.1883, 0.0432, 0.6146], ["O", "4e", 0.2167, 0.5073, 0.6556], ["O", "4e", 0.2835, 0.2016, 0.8177], ["O", "4e", 0.3674, 0.5788, 0.9798], ["O", "4e", 0.4186, 0.0523, 0.0652], ["O", "4e", 0.4602, 0.5962, 0.1917]]}}, "notes_on_the_results": {"notes": ["Relaxed BaIn₂O₄: space group P2_1/c, 56 atoms in the primitive cell, 14.73 Å³ per atom, 6.94 g/cm³", "Neighbours: Ba1 has 11 O at 2.63 to 3.39 Å [1 more O at 3.58 Å]. Ba2 has 10 O at 2.59 to 3.51 Å and 4 In (1 at 3.44, 2 at 3.54 and 1 at 3.56 Å) [1 more O at 3.67 Å]. In1 has 6 O at 2.08 to 2.31 Å [InO₆ octahedron, uneven bonds, angles 78 to 97°]. In2 has 6 O at 2.08 to 2.35 Å [InO₆ octahedron, uneven bonds, angles 78 to 105°]. In3 has 6 O at 2.13 to 2.34 Å. In4 has 6 O (5 at 2.06 to 2.32 and 1 at 2.65 Å). O1 has 2 In at 2.08 Å (165° apart) and 4 Ba (3 at 2.67 to 2.84 and 1 at 3.22 Å). O2 has 2 In at 2.13 and 2.15 Å (163° apart) and 4 Ba at 2.63 to 3.21 Å. O3 and O4 have 3 In at 2.08 to 2.26 Å and 3 Ba (1 at 2.60 to 2.68 and 2 at 3.11 to 3.33 Å). O5 has 3 In (1 at 2.06, 1 at 2.31 and 1 at 2.34 Å) and 3 Ba (1 at 2.63, 1 at 3.20 and 1 at 3.26 Å). O6 has 3 In (1 at 2.13, 1 at 2.14 and 1 at 2.17 Å) and 2 Ba at 2.59 and 3.39 Å. O7 has 4 In at 2.18 to 2.35 Å and 2 Ba at 3.51 and 3.58 Å. O8 has 4 In (3 at 2.13 to 2.32 and 1 at 2.65 Å) and 1 Ba at 3.35 Å. The shortest In–In distance is 3.03 Å.", "Formation energy: −2.149 eV per atom, from bcc Ba (space group Im-3m), tetragonal In (space group I4/mmm) and O₂ molecules.", "Magnetism: no moments survive from a start with parallel spins.", "Band gap (SCAN): 1.79 eV, direct, at Γ."]}, "run_times": {"this_calculation": ["The learned potential PET-MAD, first guess at the structure, which DFT may not use (56 atoms): 16 s on 4 vCPUs (Intel Xeon).", "VASP, SCAN single point, 2 runs (56 atoms): 41 min (8 k-points, spin-polarised, light settings) and 1.8 h (30 k-points) on 16 vCPUs.", "The learned potential PET-OMat, finite-difference Hessian to precondition DFT's relaxation (56 atoms): 21 s on 4 vCPUs (AMD EPYC).", "VASP, SCAN relaxation (56 atoms, 8 k-points, 6 steps): 54 min on 16 vCPUs (Intel Xeon).", "VASP, SCAN single point with band energies, unfinished (56 atoms, 12 k-points): 6.0 h on 16 vCPUs (AMD EPYC).", "VASP, SCAN single point with band energies (56 atoms, 30 k-points, bands at 58 k-points): 3.4 h on 32 vCPUs (AMD EPYC).", "Together these used 258 vCPU-hours."]}}